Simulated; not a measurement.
{"formula": "HoIrGe2", "space_group": "Immm", "property": "relaxed structure and formation energy", "method": {"name": "r²SCAN", "program": "our DFT code", "known_error": "On compounds of trivalent lanthanides with 4f in the core in our tests, it missed measured volumes by 1.5% and five formation enthalpies by 0.1 eV per atom on average."}, "notes": ["The values with spin–orbit coupling rest on a further run, with no atom moved. All the others leave it out.", "The hull is built from a list of measured and predicted phases of these elements, in the same method. Most of those were relaxed by a learned potential and then loosely by DFT, which in a few left the potential's cell as it was.", "The states at the Fermi level are averaged over about 0.1 eV.", "A label such as Ho1 counts that element's sites, in the structure's order.", "Ho is calculated as trivalent, with its 4f electrons held in the core, so their moment and levels are left out. Its PAW file is pslibrary's, regenerated with an added f projector that was set by agreement with VASP.", "Its values with spin–orbit coupling are our DFT code's without it, plus the changes that VASP finds in r²SCAN, since our DFT code can't add it with our PAW files that hold 4f electrons in the core."], "structure": {"cell": {"a": 4.235, "b": 8.815, "c": 16.038}, "sites": [["Ho", "4g", 0, 0.2393, 0], ["Ho", "4i", 0, 0, 0.2055], ["Ir", "8l", 0, 0.2488, 0.3551], ["Ge", "4i", 0, 0, 0.4228], ["Ge", "4j", 0.5, 0, 0.0765], ["Ge", "8l", 0, 0.3464, 0.2016]], "relaxed_in": "r²SCAN", "before_relaxation": {"source": "a measured one from the Crystallography Open Database", "space_group": "Immm", "cell": {"a": 4.24, "b": 8.812, "c": 15.969}, "sites": [["Ho", "4g", 0, 0.2457, 0], ["Ho", "4i", 0, 0, 0.2176], ["Ir", "8l", 0, 0.2315, 0.3554], ["Ge", "4i", 0, 0, 0.4134], ["Ge", "4j", 0.5, 0, 0.0768], ["Ge", "8l", 0, 0.343, 0.2059]]}}, "values": {"formation_energy_eV_per_atom": -0.869, "energy_above_hull_meV_per_atom": 0, "band_gap_eV": 0.0, "states_at_fermi_level_per_eV_per_atom": 0.28, "unenhanced_sommerfeld_coefficient_mJ_per_K2_per_mol_of_atoms": 0.66, "density_g_per_cm3": 11.15, "volume_Å3_per_atom": 18.71, "magnetic_order_without_4f_moments": "none", "formation_energy_with_spin_orbit_eV_per_atom": -0.865, "band_gap_with_spin_orbit_eV": 0.0, "states_at_fermi_level_with_spin_orbit_per_eV_per_atom": 0.28, "dimensions_of_bonding": 3, "is_polar": false, "nearest_neighbours_Å": {"Ge–Ge": 2.45, "Ir–Ge": 2.45, "Ho–Ge": 2.92, "Ho–Ir": 3.15}, "neighbours": {"Ho1": "4 Ir at 3.15 Å and 10 Ge (4 at 3.23, 4 at 3.36 and 2 at 3.37 Å)", "Ho2": "8 Ge (4 at 2.92, 2 at 2.96 and 2 at 3.05 Å) and 6 Ir (4 at 3.21 and 2 at 3.25 Å) [1 more Ge at 3.49 Å]", "Ir": "5 Ge (3 at 2.45, 1 at 2.47 and 1 at 2.61 Å) and 5 Ho (2 at 3.15, 2 at 3.21 and 1 at 3.25 Å)", "Ge1": "2 Ir at 2.45 Å, 1 Ge at 2.48 Å and 4 Ho at 3.36 Å [4 more Ge at 3.21 Å]", "Ge2": "1 Ge at 2.45 Å, 2 Ir at 2.47 Å and 6 Ho (2 at 2.96 and 4 at 3.23 Å)", "Ge3": "3 Ir (2 at 2.45 and 1 at 2.61 Å), 1 Ge at 2.71 Å and 4 Ho (2 at 2.92, 1 at 3.05 and 1 at 3.37 Å) [4 more Ge at 3.13 to 3.21 Å]"}, "shortest_distances_of_other_pairs_Å": {"Ho–Ho": 3.91, "Ir–Ir": 3.98}, "lowest_mixture_of_other_formulas": [{"formula": "Ho5Ir4Ge10", "space_group": "P4/mbm", "share_of_atoms": 0.75, "formation_energy_eV_per_atom": -0.838, "structure_is_from": "the Materials Project"}, {"formula": "Ho4Ir7Ge6", "space_group": "Im-3m", "share_of_atoms": 0.224, "formation_energy_eV_per_atom": -0.969, "structure_is_from": "the Materials Project"}, {"formula": "Ge", "share_of_atoms": 0.026}], "energy_above_that_mixture_meV_per_atom": -25}, "measured": ["Measured at an unlisted temperature: a = 4.240 Å, b = 8.812 Å and c = 15.969 Å (Journal of Alloys and Compounds 322, 21, 2001; COD 1526087). The relaxed volume is 0.3% larger. In the measured cell, the relaxed fractional coordinates put every atom within 0.20 Å of its measured place.", "The measured magnetic order is antiferromagnetic, by neutron diffraction (Gil et al., Journal of Alloys and Compounds, 2001). The calculation holds the 4f electrons of Ho in the core, and so leaves out their moments.", "A real order can be non-collinear, or repeat over a longer distance than any of the few arrangements that are calculated.", "Measured: volume 18.65 Å³/atom (diffraction)."], "notes_on_the_results": {"notes": ["DFT reaches this structure both by itself and after a learned potential has taken the relaxation's first steps. No distortion of lower symmetry was looked for, except any that an order of spins or orbitals brings, so the crystal may be unstable against one.", "The formation energy is relative to hcp Ho (with weak ferromagnetic 5d moments in r²SCAN; another order or stacking of that metal may lie slightly lower), fcc Ir and diamond Ge.", "Learned potentials relaxed some other structures of this formula and put them higher, and DFT didn't calculate them. The nearest is in space group Cmcm, and is estimated to lie about 80 meV per atom higher.", "The relaxed crystal is itself among the listed phases, one from the Materials Project, and the Materials Project or the COD lists a sample in its space group.", "Formation energies here have false steps from one lanthanide to the next. The energy above the hull mostly cancels these steps. These calculations overstate the lanthanides' contraction. In our r²SCAN tests against measured cells, insulators' volumes were typically 2% too large with Pr or Nd and 1 to 2% too small with Dy to Tm, against 0.5% too large with Y, La or Lu.", "No lower state came from starting with parallel spins.", "Its electrons could fill whole bands, but these overlap the next by at least 1.98 eV."]}, "run_times": {"relaxation_and_ground_state": ["Our DFT code, r²SCAN single point, 3 runs (16 atoms): from 11 s (135 k-points, light settings) to 44 s (40 k-points, spin-polarised) on 4 vCPUs (AMD EPYC), summing to 95 s.", "Our DFT code, r²SCAN single point, 3 runs (16 atoms): from 22 s to 48 s (both of those: 135 k-points, spin-polarised, light settings) on 16 vCPUs (AMD EPYC), summing to 95 s.", "Our DFT code, r²SCAN relaxation, 2 runs (16 atoms): 36 s (135 k-points, 6 steps) and 43 s (60 k-points, 5 steps) on 16 vCPUs (AMD EPYC).", "Our DFT code, r²SCAN single point with band energies (16 atoms, 160 k-points, bands at 146 k-points): 45 s on 16 vCPUs (AMD EPYC)."]}}